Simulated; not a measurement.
{"formula": "Sc8As4S3", "space_group": "C2/m", "property": "optical response and colour of a metal", "method": {"name": "r²SCAN", "program": "dft", "known_error": "In our tests on 21 metals, its reflectance near 633 nm missed the measured one by 4 percentage points in the median, but by 19 to 28 in copper, TiN and AuAl₂, and in an earlier test by 38 in VN."}, "notes": ["The spectrum is that of independent particles, without local fields or spin–orbit coupling. The free electrons' damping isn't calculated, but taken as 0.1 eV. The transitions between bands are smeared by 0.1 eV, and their lifetimes, which would smooth peaks and dips, are left out.", "A reflectance is a flat surface's at normal incidence, and the colour is that of its mirror reflection in daylight. They and ε are means over polarisations. The film is free-standing and has that mean ε, and the sunlight is AM1.5G. The sphere is far smaller than the wavelength, and a value for a range is a mean over photon energy. The dip is the lowest clear local minimum from 390 to 750 nm, and its place is only rough.", "The lowest plasmon is taken as the first energy at which ε₁ rises through zero with an ε₂ under 2, or under 5 if that zero is sharp. The strongest peak of energy loss can lie far higher. Over 8 eV ε₁ often grazes zero, so the plasmon can be many eV wide, and another zero could have counted. Its energy hasn't been tested against measurement."], "structure": {"cell": {"a": 10.638, "b": 10.65, "c": 7.512, "beta": 134.74}, "sites": [["Sc", "4g", 0, 0.2493, 0], ["Sc", "4h", 0, 0.25, 0.5], ["Sc", "4i", 0.2456, 0, 0.4945], ["Sc", "4i", 0.2488, 0, 0.9966], ["As", "2a", 0, 0, 0], ["As", "2d", 0, 0.5, 0.5], ["As", "4e", 0.25, 0.25, 0], ["S", "2c", 0, 0, 0.5], ["S", "4f", 0.25, 0.25, 0.5]], "relaxed_in": "r²SCAN", "starting_structure": "a calculated one from the Alexandria database"}, "values": {"unscreened_plasma_energy_of_free_electrons_eV": 2.94, "least_unscreened_plasma_energy_over_polarisations_eV": 2.8, "polarisation_of_plasmon_and_onset": "none, as they are those of the mean ε", "lowest_plasmon_eV": 18.09, "interband_onset_eV": null, "reflectance_percent": {"450 nm": 32, "550 nm": 32, "633 nm": 23, "650 nm": 23}, "permittivity_at_633_nm": {"ε1": 4.3, "ε2": 4.8}, "dip_in_reflectance": {"wavelength_nm": 650, "reflectance_percent": 23}, "interband_ε2": {"0.5 eV": 42, "0.75 eV": 22, "1 eV": 21, "1.25 eV": 11, "1.5 eV": 7.6, "2 eV": 5.0, "3 eV": 7.9, "5 eV": 7.7}, "colour_CIELAB": {"L*": 62, "a*": -5, "b*": -3, "C*": 6}, "sunlight_absorbed_by_an_opaque_piece_percent": 57, "daylight_through_a_10_nm_film_percent": 49, "width_of_hyperbolic_range_eV": 0.0, "absorption_of_a_small_sphere_in_water_um2_per_um3": {"400 to 700 nm": 16, "700 to 1350 nm": 14}, "mean_interband_ε2_from_800_to_2500_nm": 18}, "ground_state": {"method": "r²SCAN", "program": "dft", "energy_above_hull_meV_per_atom": 39, "magnetic_order": "none"}, "notes_on_the_results": {"notes": ["The free electrons' plasma energy is 2.94 eV (3.1 at 9° from a, 2.9 along b and 2.8 nearly perpendicular to the ab plane). The mean ε₁ first rises through zero at 1.68 eV, but with an ε₂ of 6.1 that is too damped to count as a plasmon. The lowest zero that is sharp, or has little loss, is the plasmon at 18.09 eV.", "Up to 8 eV, the mean ε₂ of the transitions between bands has a local peak of 9.5 at 3.6 eV. It is already over 1 at 0.3 eV, the lowest energy that is looked at, so no onset is given. A clear window, in which it stays under 1 just above the plasmon, is looked for only where the plasmon lies under 5 eV.", "Between 0.5 and 5 eV, a small sphere of it in water absorbs with its most prominent peak at 1.64 eV, where its cross-section for each volume is 23 μm² per μm³ and ε is −0.77 + 6.0i for the polarisation that absorbs most. By 5 eV that cross-section has risen further, to 46. The sphere's plasmon needs ε₁ near −3.5 and a small ε₂.", "From 6.02 eV to 7.54 eV, ε₁ is negative for one polarisation and positive for another, and that is the widest of several such stretches. But to count as hyperbolic it has to be larger in size than ε₂ in both, and no such range is 0.05 eV wide. Within that stretch it comes nearest at 6.96 eV, where ε is −0.61 + 5.7i along b and 0.37 + 5.2i at 63° from a."]}, "run_times": {"this_property": ["r²SCAN single point with independent-particle optics (15 atoms, 192 k-points, 127 empty bands): 49 min on 16 vCPUs (AMD EPYC)."]}}